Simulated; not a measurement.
{"formula": "PbO", "space_group": "P4/nmm", "property": "relaxed structure and ground state", "method": {"name": "r²SCAN+D4", "program": "dft", "in_general": "The crystal is relaxed with density functional theory in a plane-wave PAW code, using r²SCAN+D4, with spin. That is r²SCAN, a meta-GGA functional, with the D4 correction for dispersion forces. DFT starts from a learned potential's guess (PET-MAD or PET-OMat) where that lies near the starting structure, and from the starting structure too where the guess goes far. A few collinear magnetic orders are tried wherever a moment survives, and the relaxation keeps the starting symmetry unless such an order lowers it. All this is at 0 K, for perfectly ordered crystals, without zero-point energy, spin–orbit coupling or a Hubbard U. D4 adds an attraction between pairs of atoms, whose strength goes by their elements, their numbers of neighbours and their estimated charges, and a term for triples. For many elements the pairs' strength can change abruptly with the number of neighbours, which put steps of up to 40 meV per atom in the energies of their measured crystals as we scaled the cells. Such steps turned up with Be, Na, Mg, K, Ca, Cr, Mn, Fe, Co, Ni, Rb, Sr, Tc, Ru, Pd, In, Sn, Cs, Ba, Eu, Re, Os, Tl and Pb, though seldom with some of them. Smaller ones, of up to about 7 meV per atom, also turned up with some of the other elements, most often Mo and W.", "caveats": ["Spin–orbit coupling, which is left out, may narrow this gap. In our tests on 186 insulators with lead, pooled over methods from PBE and r²SCAN to hybrids and G₀W₀, it took 0.3 eV off the gap in the median, and up to 1.4."]}, "notes": ["The dispersion term of r²SCAN+D4 can change abruptly with an atom's number of neighbours. As we scaled measured crystals' cells, this put steps of up to 13 meV per atom in the energies of some with Pb. We didn't check this crystal or its elements' references for such a step. One could make its cell and energy wrong."], "structure": {"origin_choice": 2, "cell": {"a": 3.984, "c": 5.121}, "sites": [["Pb", "2c", 0.25, 0.25, 0.2314], ["O", "2a", 0.75, 0.25, 0]], "relaxed_in": "r²SCAN+D4", "starting_structure": "a measured one from the Crystallography Open Database", "before_relaxation": {"space_group": "P4/nmm", "origin_choice": 2, "cell": {"a": 3.974, "c": 5.022}, "sites": [["Pb", "2c", 0.25, 0.25, 0.2356], ["O", "2a", 0.75, 0.25, 0]]}}, "values": {"volume_Å3_per_atom": 20.32, "density_g_per_cm3": 9.12, "formation_energy_eV_per_atom": -1.272, "band_gap_eV": 1.64, "least_direct_gap_eV": 2.68, "magnetic_order": "none"}, "measured": ["Measured at 295 K: a = 3.974 Å and c = 5.022 Å (Boher et al., Journal of Solid State Chemistry, 1985; COD 9012701). The relaxed volume is 2.5% larger. In the measured cell, the relaxed fractional coordinates put every atom within 0.03 Å of its measured place."], "notes_on_the_results": {"notes": ["Relaxed PbO: space group P4/nmm, 4 atoms in the primitive cell, 20.32 Å³ per atom, 9.12 g/cm³", "Neighbours: Pb has 4 O at 2.32 Å [PbO₄, all to one side, with angles of 75 and 119°]. O has 4 Pb at 2.32 Å. The shortest Pb–Pb distance is 3.68 Å.", "The strongest bonds, judged by their lengths, form layers, and the shortest contact between those is Pb–Pb at 3.94 Å.", "Formation energy: −1.272 eV per atom, from fcc Pb (space group Fm-3m) and O₂ molecules.", "Magnetism: no moments survive from a start with parallel spins.", "Band gap (r²SCAN+D4): 1.64 eV, indirect, from Γ to M. The least direct gap is 2.68 eV, at a point near k = (0, 0, 0.13). Spin–orbit coupling, which is left out, may narrow this gap. In our tests on 186 insulators with lead, pooled over methods from PBE and r²SCAN to hybrids and G₀W₀, it took 0.3 eV off the gap in the median, and up to 1.4. Here k is in the reciprocal axes of the conventional cell."]}, "run_times": {"this_calculation": ["r²SCAN+D4 single point (4 atoms, 96 k-points, spin-polarised): 7 s on 4 vCPUs (Intel Xeon).", "r²SCAN+D4 relaxation, 2 runs (4 atoms): 7 s (490 k-points, 2 steps) and 17 s (96 k-points, 10 steps) on 4 vCPUs (AMD EPYC).", "r²SCAN+D4 single point with band energies, 4 runs (4 atoms, 96 k-points): from 1 s to 3 s (both of those: bands at 6 k-points) on 4 vCPUs (AMD EPYC), summing to 7 s.", "Together these used 2.5 vCPU-minutes."]}}